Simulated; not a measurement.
{"formula": "SrCo2As2", "space_group": "I4/mmm", "property": "magnetocrystalline anisotropy and orbital moments", "method": {"name": "r²SCAN with spin–orbit coupling, in the projected form, by second variation, summed by tetrahedra", "program": "dft", "known_error": "On 20 ferromagnetic metals in our tests, given their measured structures and orders, it had the measured easy direction for 16 and the anisotropy constant within a factor of two for 10, but another order can reverse its sign. r²SCAN has no unique form for spins that can tilt. On 60 random magnets with small cells, in the DFT code but with smearing, older PAW data and coarser k-meshes, the spin–orbit part in its multicollinear form, which we trust less, differed from the projected form's by a median of 21%, and had the other sign for 6. In the projected form, second variation came within 10% of self-consistent runs for 56 of the 58 of those that had both."}, "notes": ["In the calculated order, spins are opposed in half of the Co–Co pairs at 2.78 Å and in all at 3.93 Å. The real crystal's pattern can be another.", "The anisotropy is for 0 K, and includes the dipolar energy. We haven't tested the orbital moments against measurements.", "The remaining notes are on the crystal's structure and ground state.", "r²SCAN can give a metal moments that are too large, or that the real one lacks, and can choose the wrong order."], "caution": "The crystal's structure or ground state is in some doubt; see the notes after the results.", "values": {"anisotropy_constant_MJ_per_m3": 1.01, "anisotropy_energy_meV_per_magnetic_atom": 0.29, "easy_axis": "[1 −1 0]", "hard_axis": "[110]", "direction_is_clear_of_the_k_point_error": true, "orbital_moments_μB": {"spins along [1 −1 0]": {"Co": 0.071}, "spins along c": {"Co": 0.051}}}, "structure": {"cell": {"a": 3.934, "c": 11.778}, "sites": [["Sr", "2a", 0, 0, 0], ["Co", "4d", 0, 0.5, 0.25], ["As", "4e", 0, 0, 0.3543]], "relaxed_in": "r²SCAN", "starting_structure": "a calculated one from the Materials Project"}, "ground_state": {"method": "r²SCAN", "program": "dft", "energy_above_hull_meV_per_atom": 0, "magnetic_order": "antiferromagnetic"}, "notes_on_the_results": {"notes": ["Spin–orbit coupling is added to the collinear state by second variation. In r²SCAN the spin moments within atomic spheres are Co ±1.09 μB.", "The easiest direction is [1 −1 0]. Spins along c cost 0.287 meV per magnetic atom more, and along [110], the hardest, 0.316. The barrier between the first two is K = 1.01 MJ/m³, to within about 0.02 from the k-points and how they are summed. The order has less symmetry than the crystal, and this is for the domain whose spins are reversed by the shortest step along [1 −1 1] and kept by that along [111].", "In meV per magnetic atom, the energy along c less that along [1 −1 0] is made of +0.283 from spin–orbit coupling in second variation with smearing, −0.001 from removing the smearing and +0.005 from the dipolar fields between the atoms (without a sample's shape). Half the change in each element's spin–orbit energy is Sr +0.008, Co +0.248, As +0.020. That splits what two elements cause together equally between them, and would add up to the first part if second order were exact.", "Orbital moments are means over a site's atoms, projected on orthogonalised (Löwdin) atomic orbitals, in second variation, and positive where parallel to the atom's spin.", "The dipolar part is summed over the spin density of the run without spin–orbit coupling. It leaves out each atom's field on itself, taking an atom to be all the points that lie nearest to it.", "In its projected form, r²SCAN sees the spin density only along the direction that is being tested, so a tilt of the spins away from that direction has no exchange field.", "The finest k-mesh has 2,400 points. The directions' energies are summed on it by tetrahedra, which have no smearing but converge more slowly with the k-mesh. The density, the spin and orbital moments and the elements' shares have a Gaussian smearing of 0.1 eV. The PAW data and the cutoff, of 561 eV, are the defaults of the DFT code.", "The remaining notes are on the crystal's structure and ground state.", "In its magnetic order, a distortion strains the crystal by up to 1.5%, which is averaged out in the structure that is given."]}, "run_times": {"this_property": ["r²SCAN single point (10 atoms, 300 k-points, spin-polarised): 38 s on 8 vCPUs (Intel Xeon).", "NumPy and SciPy, dipolar sum over the spin density: 6 s on 8 vCPUs (Intel Xeon).", "r²SCAN single point with force-theorem magnetic anisotropy, continued from the converged state (10 atoms, 300 k-points, 2,400-point k-mesh for the non-self-consistent bands, spin-polarised): 10 min on 8 vCPUs (Intel Xeon).", "Together these used 88 vCPU-minutes."]}}